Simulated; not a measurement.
{"formula": "CaAl2O4", "space_group": "P2_1/c", "property": "core-level binding energy in X-ray photoemission", "of": {"line": "Al 2p3/2"}, "method": {"name": "HSE06 without the valence electrons' spin–orbit coupling, with a core electron taken out of one atom in a supercell of 112 atoms, and the valence electrons relaxed (ΔSCF)", "program": "dft", "known_error": "In our tests without moments, this calculation in HSE06 missed 25 measured lines of B to Ti by 0.45 eV on average, mostly on the low side."}, "notes": ["The hole leaves the supercell charged. The DFT code adds 0.66 eV for its periodic images, with the electrons' permittivity of 2.8 to 2.9 that it gives in r²SCAN.", "Counted from the valence band's top, an energy tells as much of that top as of the atom's charge, and a spectrum that is counted from the Fermi level would lie higher.", "The sites of Al are numbered as the structure lists them, and a value without a site is the mean over its atoms.", "The energies are the calculation's own, with no measured line to set their scale. In the supercell, the DFT code's search for a lower state of the electrons was off. Satellites, vibrations and surfaces are left out.", "The remaining notes are on the crystal's structure and ground state.", "The measured crystal that matches it was made under high pressure, and may be only metastable at normal pressure.", "A real form can lie above another if it is made at high pressure or temperature. DFT can also misrank two forms, as r²SCAN puts rutile above anatase, and hcp Co above bcc.", "The gap in r²SCAN is typically 20 to 30% too narrow, by our tests."], "caution": "The crystal's structure or ground state is in some doubt; see the notes after the results.", "values": {"binding_energy_from_the_valence_band_top_eV": 70.24, "binding_energy_from_the_valence_band_top_by_site_eV": {"Al1": 70.2, "Al2": 70.22, "Al3": 70.22, "Al4": 70.34}, "counted_from": "the valence band's top"}, "structure": {"cell": {"a": 7.937, "b": 8.604, "c": 10.274, "beta": 94.99}, "sites": [["Ca", "4e", 0.0008, 0.2141, 0.128], ["Ca", "4e", 0.4653, 0.2413, 0.1461], ["Al", "4e", 0.1787, 0.5559, 0.1388], ["Al", "4e", 0.2255, 0.0591, 0.3682], ["Al", "4e", 0.2934, 0.6081, 0.6162], ["Al", "4e", 0.304, 0.0976, 0.8901], ["O", "4e", 0.0212, 0.5156, 0.8301], ["O", "4e", 0.151, 0.7424, 0.0726], ["O", "4e", 0.2147, 0.0654, 0.0393], ["O", "4e", 0.23, 0.2442, 0.2921], ["O", "4e", 0.2712, 0.0777, 0.5376], ["O", "4e", 0.2844, 0.5752, 0.2974], ["O", "4e", 0.3495, 0.5665, 0.7824], ["O", "4e", 0.4886, 0.6578, 0.5612]], "relaxed_in": "r²SCAN", "starting_structure": "a measured one from the Crystallography Open Database"}, "ground_state": {"method": "r²SCAN", "program": "dft", "energy_above_hull_meV_per_atom": 10, "magnetic_order": "none"}, "notes_on_the_results": {"notes": ["The same calculation in plain r²SCAN gives a mean of 72.58 eV. Part of that difference is the core's own, and alike in all of the element's crystals.", "The remaining notes are on the crystal's structure and ground state.", "The crystal lies 10 meV per atom above another structure of this formula, one from the Materials Project in space group P2_1/m."]}, "run_times": {"this_property": ["HSE06 single point (56 atoms, 8 k-points): 52 s on 16 vCPUs (AMD EPYC).", "r²SCAN DFPT permittivity and Born charges with their ground state (56 atoms, 18 k-points, 18-point k-mesh for the density and further k-points of its own for the field's response): 51 s on 16 vCPUs (AMD EPYC).", "pydefect, image-charge correction: 2 s on 4 vCPUs (AMD EPYC).", "HSE06 ΔSCF core-level binding energy from a ground state and a spin-polarised core-hole run, 4 runs (112 atoms, 4 k-points): 40 to 57 min each on 32 vCPUs, summing to 3.2 h.", "r²SCAN single point (56 atoms, 8 k-points): 18 s on 4 vCPUs (Intel Xeon).", "r²SCAN ΔSCF core-level binding energy from a ground state and a spin-polarised core-hole run, 4 runs (112 atoms, 4 k-points): 81 s to 2.1 min each on 16 vCPUs, summing to 6.5 min.", "Together these used 103 vCPU-hours."]}}